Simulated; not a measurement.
{"reaction": "TaH3 → TaH2 + H", "what": "Loss of H from tantalum trihydride as a radical, in the gas", "about": "Each species is calculated as one uncharged molecule in vacuum, in its lowest form found, whatever its form in a real solid, liquid or vapour. Molecules are chosen to fill series, and some have never been made.", "series": ["Loss of H from MH3 as a radical, in the gas", "Loss of X from TaX3 as a radical, in the gas", "Loss of H from TaHₙ as a radical, in the gas"], "method": {"program": "The DFT code, in Gaussian basis sets, with all electrons and scalar relativity (X2C).", "structures": "Shapes, conformers and spins were searched with the learned potential OrbMol-v2. The lowest few of each spin were then relaxed in PBE0-D3(BJ), which also gave the harmonic vibrations. That used x2c-TZVPPall on C and H, and the energies' basis on other atoms.", "energies": "Single points on those structures, each with a search for lower electronic states, in x2c-TZVPPall (quadruple zeta from K on) with added diffuse functions, and with no counterpoise correction. Open shells are unrestricted, and so is a singlet where that lowers it. Each species has the spin that is lowest in ωB97M-V, which is the main method. ωB97M(2) is a double hybrid. Its second-order term can fail badly for a partly filled d shell, above all in the first row.", "CCSD(T)": "On restricted Hartree–Fock orbitals, in x2c-TZVPPall, plus MP2's change on going to x2c-QZVPPall with added diffuse functions. Hf to Hg instead have cc-pwCVTZ-PP and cc-pwCVQZ-PP, with core potentials. The valence is correlated, with any shells just under it, and the rest is frozen. It isn't extrapolated to a complete basis. Where CCSD(T)'s reference wasn't Hartree–Fock's lowest determinant, both runs of MP2 kept that reference, by maximum overlap. ", "thermal_terms": "An ideal gas at 1 bar, of rigid rotors with PBE0-D3(BJ)'s unscaled harmonic vibrations. The entropy of modes under about 100 cm⁻¹ is damped by Grimme's formula. Only one conformer counts, so entropies and free energies of floppy molecules are rough. All the methods share these terms, and the spin–orbit shift.", "charges_and_bond_orders": "Intrinsic charges and spin populations come from the DFT code's own form of intrinsic atomic orbitals, and bond orders are Wiberg–Mayer indices in similar orbitals.", "spin_orbit_coupling": "Its shift is that of self-consistent two-component PBE0, in a triple-zeta basis with spin–orbit core potentials on heavy atoms. A light degenerate radical has its first-order lowering instead, and a free F, Cl or Br atom has its hydride's shift plus that lowering (an atom's from the DFT code's built-in PBE atom)."}, "check_against_measurements": "This reaction counts as unchecked, as the check had too few cases like it. On 30 measured transition metals' bond enthalpies (nearly all to F, Cl or methyl, and none of them to Zr or Hf), ωB97M-V is off by a mean of 18 kJ/mol (4.8%), and passes the marks that were set beforehand.", "check_of_the_search": "Of 139 random reactions that were searched again, with 2.5 times the effort and other random starts, 0 of 263 species and 2 of 32 saddles came out over 4 kJ/mol lower. The largest fall in a barrier was 41 kJ/mol (13%). The reaction enthalpies moved by a mean of 0.1 kJ/mol (0.04%). That leaves out 1 whose repeat hadn't ended.", "doubts": ["Some of these results are doubtful; see the notes after them."], "products_less_reactants": {"enthalpy_at_298_K_kJ_per_mol": {"ωB97M-V": 313.1, "PBE0-D3(BJ)": 299.0, "r²SCAN-D4": 304.5, "ωB97M(2)": 312.7, "CCSD(T)": 313.1}, "agreement": "The 5 values agree on its sign. They span 14 kJ/mol, or 5% of ωB97M-V's.", "its_parts_kJ_per_mol": {"ωB97M-V electronic energy": 326.3, "spin–orbit shift": -0.7, "PBE0-D3(BJ) zero-point energy": -16.4, "heating to 298 K": 3.9}, "PBE0-D3(BJ)_entropy_at_298_K_J_per_mol_K": 108, "ωB97M-V_Gibbs_energy_at_1_bar_kJ_per_mol": {"298 K": 281, "500 K": 258, "700 K": 235}, "D3(BJ)_dispersion's_part_of_PBE0's_value_kJ_per_mol": 0.9}, "the_broken_bond_in_PBE0-D3(BJ)": {"ligand": "H", "distances_Å": {"Ta–H": 1.788}, "bond_order": 0.89, "relaxed_force_constant_N_per_m": 192, "ligand's_intrinsic_charge_e": -0.32, "ligand's_Bader_charge_e": -0.52, "electronic_energy_to_part_the_unrelaxed_fragments_kJ_per_mol": 312, "their_relaxation_afterwards_kJ_per_mol": {"the rest": -1, "the ligand": 0}}, "ceilings_on_the_rate": {"method": "A rough ceiling, as no path was searched: the equilibrium constant, times the rate at which the two products would rejoin if every collision of hard spheres 5 Å across did so, and at most kT/h. A barrier to rejoining, a change of spin or the need to line up makes the real rate lower, perhaps by powers of ten. It's the forward rate alone, in the high-pressure limit, so a small molecule at a reactor's pressure can be far slower, and a surface far faster. The rates aren't checked against measurements, and an error of 10 kJ/mol changes one 8-fold at 300 °C. The methods share their entropies, whose error can be tenfold too, and isn't in the spread.", "200 °C": {"log10_of_the_rate_per_s": {"ωB97M-V": -18.2, "PBE0-D3(BJ)": -16.7, "r²SCAN-D4": -17.3, "ωB97M(2)": -18.2, "CCSD(T)": -18.2}, "spread_across_methods_in_powers_of_ten": 1.6, "in_ωB97M-V": {"set_by": "the products' parting", "ΔH_kJ_per_mol": 314, "log10_of_the_prefactor_of_exp(−ΔH/RT)_per_s": 16.4}}, "300 °C": {"log10_of_the_rate_per_s": {"ωB97M-V": -12.2, "PBE0-D3(BJ)": -10.9, "r²SCAN-D4": -11.4, "ωB97M(2)": -12.2, "CCSD(T)": -12.2}, "spread_across_methods_in_powers_of_ten": 1.3, "in_ωB97M-V": {"set_by": "the products' parting", "ΔH_kJ_per_mol": 314, "log10_of_the_prefactor_of_exp(−ΔH/RT)_per_s": 16.4}}, "400 °C": {"log10_of_the_rate_per_s": {"ωB97M-V": -8.0, "PBE0-D3(BJ)": -6.9, "r²SCAN-D4": -7.3, "ωB97M(2)": -7.9, "CCSD(T)": -8.0}, "spread_across_methods_in_powers_of_ten": 1.1, "in_ωB97M-V": {"set_by": "the products' parting", "ΔH_kJ_per_mol": 314, "log10_of_the_prefactor_of_exp(−ΔH/RT)_per_s": 16.4}}}, "species": [{"species": "TaH3", "name": "tantalum trihydride", "formula": "H3Ta", "spin": "triplet", "⟨S²⟩_in_ωB97M-V": 2.006, "spins_tried": ["singlet", "triplet"], "electronic_energies_of_other_low_spins_over_this_one_kJ_per_mol": {"broken-symmetry singlet (a mixture of spins, with ⟨S²⟩ = 0.88 in ωB97M-V)": {"ωB97M-V": 21.2, "PBE0-D3(BJ)": 25.5, "r²SCAN-D4": 14.6, "ωB97M(2)": 25.8}}, "starts_relaxed": {"by the learned potential": 22, "by DFT, until clearly higher": 10}, "in_PBE0-D3(BJ)": {"bonds_to_the_centre": [{"ligand": "H", "count": 1, "distances_Å": {"Ta–H": 1.788}, "bond_order": 0.89, "relaxed_force_constant_N_per_m": 192, "ligand's_intrinsic_charge_e": -0.32}, {"ligand": "H", "count": 2, "distances_Å": {"Ta–H": 1.768}, "bond_order": 0.91, "relaxed_force_constant_N_per_m": 185, "ligand's_intrinsic_charge_e": -0.29}], "angles_degrees": {"H–Ta–H": [117, 122]}, "centre's_charge_e": {"intrinsic": 0.91, "Bader": 1.52}, "centre's_intrinsic_spin_population": 2.12, "dipole_moment_D": 0.13, "highest_filled_level_eV": -5.62, "orbital_gap_eV": 2.86, "zero_point_energy_kJ_per_mol": 41.8, "entropy_at_298_K_J_per_mol_K": 252, "strongest_harmonic_infrared_bands_[cm⁻¹,km/mol]": [[710, 20], [748, 24], [1768, 228], [1813, 374], [1851, 54]], "atoms_Å": "Ta 0.000 0.000 0.000; H -0.351 0.858 -1.528; H -1.211 -0.152 1.278; H 1.575 -0.740 0.307"}}, {"species": "TaH2", "name": "tantalum dihydride", "formula": "H2Ta", "spin": "quartet", "⟨S²⟩_in_ωB97M-V": 3.758, "spins_tried": ["doublet", "quartet"], "electronic_energies_of_other_low_spins_over_this_one_kJ_per_mol": {"broken-symmetry doublet (a mixture of spins, with ⟨S²⟩ = 1.22 in ωB97M-V)": {"ωB97M-V": 15.0, "PBE0-D3(BJ)": 28.7, "r²SCAN-D4": 18.1, "ωB97M(2)": 24.2}}, "starts_relaxed": {"by the learned potential": 18, "by DFT, until clearly higher": 6}, "in_PBE0-D3(BJ)": {"bonds_to_the_centre": [{"ligand": "H", "count": 1, "distances_Å": {"Ta–H": 1.781}, "bond_order": 0.9, "relaxed_force_constant_N_per_m": 188, "ligand's_intrinsic_charge_e": -0.3}, {"ligand": "H", "count": 1, "distances_Å": {"Ta–H": 1.771}, "bond_order": 0.9, "relaxed_force_constant_N_per_m": 185, "ligand's_intrinsic_charge_e": -0.3}], "angles_degrees": {"H–Ta–H": [121]}, "centre's_charge_e": {"intrinsic": 0.6, "Bader": 1.01}, "centre's_intrinsic_spin_population": 3.11, "dipole_moment_D": 1.83, "highest_filled_level_eV": -5.29, "orbital_gap_eV": 2.8, "zero_point_energy_kJ_per_mol": 25.4, "entropy_at_298_K_J_per_mol_K": 246, "strongest_harmonic_infrared_bands_[cm⁻¹,km/mol]": [[638, 37], [1794, 364], [1807, 70]], "atoms_Å": "Ta 0.000 0.000 0.000; H 1.637 0.702 -0.001; H -1.313 0.747 -0.925"}}, {"species": "H", "name": "hydrogen atom", "formula": "H", "smiles": "[H]", "spin": "doublet", "⟨S²⟩_in_ωB97M-V": 0.75}], "notes_on_the_results": {"doubts": ["TaH3 has a degenerate ground state, whose spin–orbit lowering (about 10 kJ/mol to first order) is treated only roughly, and may be missed in part or wholly. Every method shares that error.", "The DFT code warned of TaH2 in CCSD(T) (reference not lowest), so that method's value is less sure."]}, "run_times": ["search over shapes, conformers and spins, with the learned potential OrbMol-v2, 2 runs (3 to 4 atoms): 14 to 19 s each on 4 vCPUs (AMD EPYC, Intel Xeon).", "PBE0-D3(BJ) relaxations and vibrations, in the DFT code, 3 runs (1 to 4 atoms): 4 to 1,287 s each on 4 vCPUs (AMD EPYC, Intel Xeon).", "single points in four functionals, with PBE0's charges and bond orders, in the DFT code, 5 runs (1 to 4 atoms): 7 to 178 s each on 4 vCPUs (AMD EPYC, Intel Xeon).", "PBE0 single points without and with spin–orbit coupling, in the DFT code, 3 runs (1 to 4 atoms): 3 to 22 s each on 4 vCPUs (AMD EPYC).", "CCSD(T) in a triple-zeta basis, and MP2 in a quadruple-zeta one, in the DFT code (4 atoms): 46 s on 8 vCPUs (AMD EPYC).", "CCSD(T) in a triple-zeta basis, and MP2 in a quadruple-zeta one, in the DFT code, 3 runs (1 to 3 atoms): 2 to 99 s each on 4 vCPUs (AMD EPYC, Intel Xeon).", "PBE0-D3(BJ) single points of the two unrelaxed fragments, in the DFT code (3 atoms): 15 s on 4 vCPUs (AMD EPYC)."]}